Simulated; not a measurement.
{"formula": "SrCaMgGa", "space_group": "F-43m", "property": "optical response and colour of a metal", "method": {"name": "r²SCAN", "program": "dft", "known_error": "In our tests on 21 metals, its reflectance near 633 nm missed the measured one by 4 percentage points in the median, but by 19 to 28 in copper, TiN and AuAl₂, and in an earlier test by 38 in VN."}, "notes": ["The spectrum is that of independent particles, without local fields or spin–orbit coupling. The free electrons' damping isn't calculated, but taken as 0.1 eV. The transitions between bands are smeared by 0.1 eV, and their lifetimes, which would smooth peaks and dips, are left out.", "A reflectance is a flat surface's at normal incidence, and the colour is that of its mirror reflection in daylight. They and ε are means over polarisations. The film is free-standing and has that mean ε, and the sunlight is AM1.5G. The sphere is far smaller than the wavelength, and a value for a range is a mean over photon energy.", "The lowest plasmon is taken as the first energy at which ε₁ rises through zero with an ε₂ under 2, or under 5 if that zero is sharp. The strongest peak of energy loss can lie far higher. Over 8 eV ε₁ often grazes zero, so the plasmon can be many eV wide, and another zero could have counted. Its energy hasn't been tested against measurement."], "structure": {"cell": {"a": 7.788}, "sites": [["Sr", "4a", 0, 0, 0], ["Ca", "4b", 0.5, 0.5, 0.5], ["Mg", "4c", 0.25, 0.25, 0.25], ["Ga", "4d", 0.75, 0.75, 0.75]], "relaxed_in": "r²SCAN", "starting_structure": "a calculated one from the Alexandria database"}, "values": {"unscreened_plasma_energy_of_free_electrons_eV": 4.34, "lowest_plasmon_eV": 10.38, "interband_onset_eV": null, "reflectance_percent": {"450 nm": 68, "550 nm": 64, "633 nm": 61, "650 nm": 60}, "permittivity_at_633_nm": {"ε1": -6.9, "ε2": 19}, "interband_ε2": {"0.5 eV": 61, "0.75 eV": 29, "1 eV": 24, "1.25 eV": 18, "1.5 eV": 17, "2 eV": 18, "3 eV": 4.9, "5 eV": 2.8}, "plasmonic_quality_−ε1/ε2_at_633_nm": 0.36, "colour_CIELAB": {"L*": 84, "a*": -3, "b*": -3, "C*": 4}, "sunlight_absorbed_by_an_opaque_piece_percent": 37, "daylight_through_a_10_nm_film_percent": 26, "absorption_of_a_small_sphere_in_water_um2_per_um3": {"400 to 700 nm": 25, "700 to 1350 nm": 7.0}, "mean_interband_ε2_from_800_to_2500_nm": 28}, "ground_state": {"method": "r²SCAN", "program": "dft", "energy_above_hull_meV_per_atom": 88, "magnetic_order": "none"}, "notes_on_the_results": {"notes": ["With the transitions between bands, the lowest plasmon lies at 10.38 eV, where the mean ε₁ rises through zero and ε₂, with the free electrons' part, is 0.26.", "Up to 8 eV, the mean ε₂ of the transitions between bands has local peaks of 63 at 0.6 eV, 21 at 1.8 eV, 5.4 at 4.3 eV and 2.7 at 5.8 eV. It is already over 1 at 0.3 eV, the lowest energy that is looked at, so no onset is given. A clear window, in which it stays under 1 just above the plasmon, is looked for only where the plasmon lies under 5 eV.", "Between 0.5 and 5 eV, a small sphere of it in water absorbs with its most prominent peak at 3.64 eV, where its cross-section for each volume is 96 μm² per μm³ and ε is −2.7 + 3.9i. By 5 eV that cross-section has risen further, to 175. The sphere's plasmon needs ε₁ near −3.5 and a small ε₂."]}, "run_times": {"this_property": ["r²SCAN single point with independent-particle optics (4 atoms, 8×8×8 k-mesh, 65 bands, k·p interpolation between the k-points): 16 s on 4 vCPUs (AMD EPYC)."]}}